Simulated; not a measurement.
{"formula": "Cu2Al2TeS3", "space_group": "C2", "property": "point defect", "of": {"defect": "S vacancy", "site": ["S", "4c", 0.25, 0.2785, 0.7402]}, "method": {"name": "HSE06 supercell at one k-point, with the atoms held where r²SCAN left them after a search in PBEsol, and corrected for its size", "program": "VASP 6.6.1, with our DFT code for the band gap and the permittivities, and pydefect 0.10.1 for the correction", "known_error": "Seven anion vacancies' levels were 0.5 eV from measured ones on average."}, "notes": ["Only the nearest neighbours are listed, so longer bonds may be left out.", "The remaining notes are on the crystal's structure and ground state.", "r²SCAN puts Cu's and Ag's filled d levels too high, so such a compound's gap is typically 0.6 to 1.1 eV too narrow, and can close."], "caution": "Some of these results are doubtful; see the notes after them.", "structure": {"cell": {"a": 12.073, "b": 5.477, "c": 5.485, "beta": 116.09}, "sites": [["Cu", "4c", 0.1373, 0, 0.8612], ["Al", "4c", 0.1321, 0.5441, 0.4006], ["Te", "2a", 0, 0.2658, 0], ["S", "2b", 0, 0.7727, 0.5], ["S", "4c", 0.25, 0.2785, 0.7402]], "relaxed_in": "r²SCAN", "starting_structure": "a calculated one from the Open Quantum Materials Database"}, "values": {"host_band_gap_eV": 2.38, "stable_charges": [2, 0, -1, -2], "further_charges_may_be_stable": true, "transition_levels": [{"charges": "+2/0", "above_valence_band_eV": 0.6, "below_conduction_band_eV": 1.78}, {"charges": "0/-1", "above_valence_band_eV": 1.64, "below_conduction_band_eV": 0.74}, {"charges": "-1/-2", "above_valence_band_eV": 2.28, "below_conduction_band_eV": 0.1}]}, "ground_state": {"method": "r²SCAN", "program": "our DFT code", "energy_above_hull_meV_per_atom": 46, "magnetic_order": "none"}, "notes_on_the_results": {"notes": ["Charges from +2 to −4 were calculated, in a supercell of 48 atoms whose images lie 10.2 Å apart. There, at one mean-value k-point, away from Γ, VASP relaxed 21 defect structures with PBEsol, and then, with r²SCAN, the best at each charge that the defect held. A relaxation stops, often at its first step in the second functional, once it is predicted to gain under 4 meV more in the first or 8 meV in the second, and that gain is counted. One that runs out of steps may have up to 50 meV left. The size correction (after Kumagai and Oba) uses a static permittivity of 8.5 to 9.1 by axis. Of two sites it is on the one that is lowest at a charge of +2, by 0.38 eV in PBEsol. Its other charges were started only there, and on another site its levels may differ.", "VASP then ran HSE06 on five of the defect's structures and on the perfect cell, with the atoms held. Those are the states that were stable in r²SCAN or might become so, and the hybrid hasn't tested any other charge. The valence-band top is the perfect cell's highest level, moved by r²SCAN's step from its k-point to the true top, and the gap of 2.4 eV is HSE06's by our DFT code. These values leave out spin–orbit coupling, which hardly changes the ground state's gap.", "As the Fermi level rises through the gap, the defect's charge seems to go from +2 to 0, then −1, then −2. (+2/0) lies 0.60 eV above the valence-band top and 1.78 eV below the conduction-band bottom. It takes more than one electron at once (negative U), and there the charge +1 lies 0.97 eV higher. (0/−1) lies 1.64 eV above the valence-band top and 0.74 eV below the conduction-band bottom. (−1/−2) lies 2.28 eV above the valence-band top and 0.10 eV below the conduction-band bottom.", "Counting from the valence-band top, the study from r²SCAN's energies, in the same gap, has (+2/0) at 0.66 eV; (0/−1) at 1.79 eV.", "At a charge of +2, one Al atom nearby moves 1.5 Å away from the site, and then has 2 S at 2.24 to 2.27 Å, 1 Te at 2.60 Å and 1 Cu at 2.66 Å, while one other Al atom moves 1.4 Å away from the site. At a charge of 0, one Cu atom nearby moves 1.2 Å towards the site, and then has 1 Cu at 2.40 Å, 1 Te at 2.62 Å, 2 Al at 2.64 to 2.69 Å and 1 S at 2.83 Å, while one other Cu atom moves 1.1 Å towards the site. At a charge of −1, with one unpaired electron and 67% of the atoms' spin on two Al, two Cu and one Te, one Cu atom nearby moves 1.4 Å towards the site, and then has 1 Cu at 2.35 Å, 2 Al at 2.43 to 2.60 Å and 1 Te at 2.61 Å, while one other Cu atom moves 1.2 Å towards the site. At a charge of −2, one Cu atom nearby moves 1.8 Å towards the site, and then has 2 Al at 2.29 to 2.42 Å and 1 Cu at 2.41 Å.", "That near the conduction-band bottom, and at so high a charge, (−1/−2) may not lie in the gap at all, given the error of the correction for the cell's size.", "The study in r²SCAN has these doubts, which the hybrid hasn't tested. A separate search, for the crystal's doping limits, found this defect lower, with a formation energy at the valence-band top of 3.51 eV at a charge of −1 and 5.85 eV at −2, though perhaps on another site. So a stable charge or a level may be missing or wrong here."]}, "run_times": {"this_property": ["Our DFT code, r²SCAN single point (8 atoms, 60 k-points): 9 s on 4 vCPUs (AMD EPYC).", "Our DFT code, HSE06 single point with band energies (8 atoms, 60 k-points, bands at 4 k-points): 75 s on 16 vCPUs (AMD EPYC).", "Our DFT code, r²SCAN single point with band energies (8 atoms, 128 k-points, bands at 4 k-points): 7 s on 4 vCPUs (AMD EPYC).", "Our DFT code, r²SCAN DFPT Γ-point phonons, permittivity and Born charges with their ground state (8 atoms, 96 k-points, further k-points of its own for the field's response): 49 s on 16 vCPUs (AMD EPYC).", "pydefect, finite-size charge corrections, 27 runs: 2 to 3 s each on 4 vCPUs (AMD EPYC), summing to 59 s.", "Its runs, timed or not, include those on the perfect crystal, and the semilocal search for the defect's structures."]}}